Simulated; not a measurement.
{"formula": "C6H6BrCuNO4", "space_group": "P2_1/c", "property": "magnetic ground state among collinear orders", "method": {"name": "r²SCAN+rVV10", "program": "dft", "known_error": "On insulators without a U in our tests, it told rightly whether a magnet has a net moment or is an antiferromagnet in 124 of 135, missed measured ordered moments by 0.4 μB on average, and gave an order to 9 of 22 that really have none. Its competing phases and elements may have used any of our builds. Put on one zero, their energies agreed within 0.13 meV per atom in nine of ten, but about one magnetic run in fifty ended in another state."}, "notes": ["The moments are spins alone, and a site's is that within a sphere whose radius is about 0.4 of its atom's shortest bond.", "A label such as O2 counts that element's sites, in the structure's order.", "r²SCAN binds monovalent Cu in oxides too weakly against divalent Cu and the metal, by about 0.1 eV for each Cu atom in our test against measurement. So it makes Cu₂O unstable against CuO and Cu, though the real one is stable. r²SCAN binds monovalent Cu in halides too weakly against divalent Cu and the metal, by 0.3 to 0.5 eV for each Cu atom in our tests against measurement. So it makes the real CuCl, CuBr and CuI unstable, and halides with less Cu too stable.", "Without a U, the gap in r²SCAN+rVV10 of a compound with moments on an open d shell can be several times too narrow."], "caution": "Some of these results are doubtful; see the notes after them.", "structure": {"cell": {"a": 9.616, "b": 9.71, "c": 9.471, "beta": 111.03}, "sites": [["N", "4e", 0.2168, 0.0366, 0.3853], ["H", "4e", 0.013, 0.2463, 0.5115], ["H", "4e", 0.1247, 0.0641, 0.8344], ["H", "4e", 0.1503, 0.6129, 0.7233], ["H", "4e", 0.1924, 0.6233, 0.1903], ["H", "4e", 0.4705, 0.6282, 0.3208], ["H", "4e", 0.4844, -0.0169, 0.2163], ["Cu", "4e", 0.4918, 0.1561, 0.4132], ["C", "4e", 0.0393, 0.0055, 0.7495], ["C", "4e", 0.0364, 0.1675, 0.442], ["C", "4e", 0.0769, 0.5986, 0.1688], ["C", "4e", 0.1082, 0.5355, 0.7797], ["C", "4e", 0.1846, 0.1366, 0.4691], ["C", "4e", 0.3068, 0.2138, 0.5878], ["O", "4e", 0.2807, 0.2453, 0.1993], ["O", "4e", 0.3557, 0.0027, 0.4057], ["O", "4e", 0.428, 0.2383, 0.5649], ["O", "4e", 0.4467, 0.5594, 0.2386], ["Br", "4e", 0.3206, 0.6695, 0.5483]], "relaxed_in": "r²SCAN+rVV10", "starting_structure": "a measured one from the Crystallography Open Database"}, "values": {"magnetic_order": "ferromagnetic", "kind_of_order_is_decided_in_this_method": false, "net_moment_μB_per_formula_unit": 1.0, "magnetisation_T": 0.056, "site_moments_μB": {"Cu": 0.66, "O2": 0.05, "O3": 0.05, "Br": 0.07}, "list_of_orders": [{"order": "parallel spins", "energy_meV_per_magnetic_atom": 0}, {"order": "spins opposed in none of the Cu–Cu pairs at 3.43 Å, half at 5.07 Å and half at 9.25 Å", "energy_meV_per_magnetic_atom": 0.0}, {"order": "spins opposed in none of the Cu–Cu pairs at 3.43 Å, none at 5.07 Å and all at 9.25 Å", "energy_meV_per_magnetic_atom": 0.0}, {"order": "spins opposed in none of the Cu–Cu pairs at 3.43 Å, all at 5.07 Å and none at 9.25 Å", "energy_meV_per_magnetic_atom": 0.1}, {"order": "spins opposed in all of the Cu–Cu pairs at 3.43 Å, none at 5.07 Å and none at 9.25 Å", "energy_meV_per_magnetic_atom": 1.0}]}, "ground_state": {"method": "r²SCAN+rVV10", "program": "dft", "energy_above_hull_meV_per_atom": 271}, "notes_on_the_results": {"notes": ["By their coarse meshes of k-points, the list's energies can be several meV off.", "The magnetic order is undecided, since the lowest states are too close to rank with confidence. One of them has opposed spins and no net moment, and the values are for another.", "This is the lowest state found from 12 collinear starts. The list's distances and energies, per Cu, are from rougher runs with fewer k-points, on the structure relaxed from parallel spins. The gap depends on the order: in r²SCAN+rVV10 and on the same k-points, another state, with opposed spins and no net moment, has a gap that is 0.08 eV wider. The list leaves out further states, from +0.1 up."]}}